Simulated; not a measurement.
{"series": "Ta adatoms at steps of Cu", "what_changes": "the step", "about": "These values are gathered from the members' own records, and the series may have further members that aren't given here. A pair of members is compared in the methods that have both. The methods disagree on it if two put it in opposite orders, each by more than any stated margin, and it's otherwise too close to tell if one is within that margin. Signs are counted likewise. A percentage is null where the mean size is within the margin. Agreement between methods doesn't show that they're right.", "quantities": [{"quantity": "barrier for hopping along the step's foot, in eV", "methods_and_checks": ["Plane-wave PAW in the DFT code. Sites and paths were searched on a learned potential that was corrected to each member's first method, and were converged in every semilocal one, while any hybrid's values are single points. The steps lie only four to six rows apart, and wider terraces weren't tried. That, the slab's thinness and its k-mesh can each move a small value by a large part of itself. A barrier for hopping is the highest saddle on the lowest route that was found from the adatom's lowest site to a copy of it, less that site's energy. Against 5 measured barriers along steps, r²SCAN+rVV10's median error is 35% (0.27 eV), and against 10 measured Ehrlich–Schwoebel barriers it is 0.15 eV (120% of their mean size), with 0.68 eV the worst. PBEsol's are 39% and 136%, and RPBE's 30% and 98%. Always guessing the median measured value would err by 18% and 0.05 eV (44%), so both miss our marks. It was noticed afterwards that one measured descent probably counts from a trap at the step's brink. Counted so, r²SCAN+rVV10's median error falls to 0.10 eV (85%), which still misses. Real steps have kinks, at which descent can be easier."], "members": [{"member": "a B step (with a triangular microfacet) of Cu(111)", "note": "Its own record lists a doubt, and the adatom is only metastable on the surface.", "r²SCAN+rVV10": 0.327, "PBEsol": 0.36, "RPBE": 0.303}, {"member": "a close-packed step of Cu(100)", "note": "Its own record lists a doubt, and the adatom is only metastable on the surface.", "r²SCAN+rVV10": 0.386, "PBEsol": 0.447, "RPBE": 0.387}, {"member": "an A step (with a square microfacet) of Cu(111)", "note": "Its own record lists a doubt, and the adatom is only metastable on the surface.", "r²SCAN+rVV10": 0.308, "PBEsol": 0.342, "RPBE": 0.327}], "agreement": {"margin": 0.02, "all methods": {"on_each_member's_sign": {"agree": 3, "disagree": 0}, "on_each_pair's_order": {"agree": 2, "disagree": 0, "too_close_to_tell": 1}}, "PBEsol against r²SCAN+rVV10": {"on_each_member's_sign": {"agree": 3, "disagree": 0}, "on_each_pair's_order": {"agree": 2, "disagree": 0, "too_close_to_tell": 1}, "mean_difference": 0.0427, "mean_absolute_difference_as_percent_of_the_mean_size": 12.5, "mean_absolute_difference_in_changes_between_members_as_percent_of_their_mean_size": 35.9}, "RPBE against r²SCAN+rVV10": {"on_each_member's_sign": {"agree": 3, "disagree": 0}, "on_each_pair's_order": {"agree": 2, "disagree": 0, "too_close_to_tell": 1}, "mean_difference": -0.00133, "mean_absolute_difference_as_percent_of_the_mean_size": 4.3, "mean_absolute_difference_in_changes_between_members_as_percent_of_their_mean_size": 55.1}}}, {"quantity": "Ehrlich–Schwoebel barrier, by a hop, in eV", "methods_and_checks": ["Plane-wave PAW in the DFT code. Sites and paths were searched on a learned potential that was corrected to each member's first method, and were converged in every semilocal one, while any hybrid's values are single points. The steps lie only four to six rows apart, and wider terraces weren't tried. That, the slab's thinness and its k-mesh can each move a small value by a large part of itself. An Ehrlich–Schwoebel barrier is the descent's saddle less that of the terrace's hop. Against 5 measured barriers along steps, r²SCAN+rVV10's median error is 35% (0.27 eV), and against 10 measured Ehrlich–Schwoebel barriers it is 0.15 eV (120% of their mean size), with 0.68 eV the worst. PBEsol's are 39% and 136%, and RPBE's 30% and 98%. Always guessing the median measured value would err by 18% and 0.05 eV (44%), so both miss our marks. It was noticed afterwards that one measured descent probably counts from a trap at the step's brink. Counted so, r²SCAN+rVV10's median error falls to 0.10 eV (85%), which still misses. Real steps have kinks, at which descent can be easier."], "members": [{"member": "a B step (with a triangular microfacet) of Cu(111)", "note": "Its own record lists a doubt, and the adatom is only metastable on the surface.", "r²SCAN+rVV10": 0.972}, {"member": "an A step (with a square microfacet) of Cu(111)", "note": "Its own record lists a doubt, and the adatom is only metastable on the surface.", "r²SCAN+rVV10": 1.044, "RPBE": 0.933}]}, {"quantity": "Ehrlich–Schwoebel barrier, by exchange, in eV", "methods_and_checks": ["Plane-wave PAW in the DFT code. Sites and paths were searched on a learned potential that was corrected to each member's first method, and were converged in every semilocal one, while any hybrid's values are single points. The steps lie only four to six rows apart, and wider terraces weren't tried. That, the slab's thinness and its k-mesh can each move a small value by a large part of itself. An Ehrlich–Schwoebel barrier is the descent's saddle less that of the terrace's hop. Against 5 measured barriers along steps, r²SCAN+rVV10's median error is 35% (0.27 eV), and against 10 measured Ehrlich–Schwoebel barriers it is 0.15 eV (120% of their mean size), with 0.68 eV the worst. PBEsol's are 39% and 136%, and RPBE's 30% and 98%. Always guessing the median measured value would err by 18% and 0.05 eV (44%), so both miss our marks. It was noticed afterwards that one measured descent probably counts from a trap at the step's brink. Counted so, r²SCAN+rVV10's median error falls to 0.10 eV (85%), which still misses. Real steps have kinks, at which descent can be easier."], "members": [{"member": "a B step (with a triangular microfacet) of Cu(111)", "note": "Its own record lists a doubt, and the adatom is only metastable on the surface.", "r²SCAN+rVV10": -0.016}, {"member": "an A step (with a square microfacet) of Cu(111)", "note": "Its own record lists a doubt, and the adatom is only metastable on the surface.", "r²SCAN+rVV10": 0.004, "RPBE": -0.073}]}, {"quantity": "energy at the step's foot, from the terrace, in eV", "methods_and_checks": ["Plane-wave PAW in the DFT code. Sites and paths were searched on a learned potential that was corrected to each member's first method, and were converged in every semilocal one, while any hybrid's values are single points. The steps lie only four to six rows apart, and wider terraces weren't tried. That, the slab's thinness and its k-mesh can each move a small value by a large part of itself. It is negative where the step's foot binds the adatom more strongly than the terrace does. It wasn't checked against measurements."], "members": [{"member": "a B step (with a triangular microfacet) of Cu(111)", "note": "Its own record lists a doubt, and the adatom is only metastable on the surface."}, {"member": "a close-packed step of Cu(100)", "note": "Its own record lists a doubt, and the adatom is only metastable on the surface.", "r²SCAN+rVV10": -0.848}, {"member": "an A step (with a square microfacet) of Cu(111)", "note": "Its own record lists a doubt, and the adatom is only metastable on the surface."}]}, {"quantity": "adsorption energy at the step's foot, in eV", "methods_and_checks": ["Plane-wave PAW in the DFT code. Sites and paths were searched on a learned potential that was corrected to each member's first method, and were converged in every semilocal one, while any hybrid's values are single points. The steps lie only four to six rows apart, and wider terraces weren't tried. That, the slab's thinness and its k-mesh can each move a small value by a large part of itself. An adsorption energy is from the clean slab and the free atom, and is negative where the atom binds. Against 26 measured adsorption energies of metal atoms, nearly all on metals, r²SCAN+rVV10's median error is 26% (0.53 eV; always guessing the measured median gives 15%), and it binds too strongly in 21. That misses our mark of 10%."], "members": [{"member": "a B step (with a triangular microfacet) of Cu(111)", "note": "Its own record lists a doubt, and the adatom is only metastable on the surface.", "r²SCAN+rVV10": -5.497, "PBEsol": -6.161, "RPBE": -4.614}, {"member": "a close-packed step of Cu(100)", "note": "Its own record lists a doubt, and the adatom is only metastable on the surface.", "r²SCAN+rVV10": -5.435, "PBEsol": -6.133, "RPBE": -4.555}, {"member": "an A step (with a square microfacet) of Cu(111)", "note": "Its own record lists a doubt, and the adatom is only metastable on the surface.", "r²SCAN+rVV10": -5.446, "PBEsol": -6.12, "RPBE": -4.553}], "agreement": {"margin": 0.02, "all methods": {"on_each_member's_sign": {"agree": 3, "disagree": 0}, "on_each_pair's_order": {"agree": 2, "disagree": 0, "too_close_to_tell": 1}}, "PBEsol against r²SCAN+rVV10": {"on_each_member's_sign": {"agree": 3, "disagree": 0}, "on_each_pair's_order": {"agree": 2, "disagree": 0, "too_close_to_tell": 1}, "mean_difference": -0.679, "mean_absolute_difference_as_percent_of_the_mean_size": 12.4, "mean_absolute_difference_in_changes_between_members_as_percent_of_their_mean_size": 54.8}, "RPBE against r²SCAN+rVV10": {"on_each_member's_sign": {"agree": 3, "disagree": 0}, "on_each_pair's_order": {"agree": 2, "disagree": 0, "too_close_to_tell": 1}, "mean_difference": 0.885, "mean_absolute_difference_as_percent_of_the_mean_size": 16.2, "mean_absolute_difference_in_changes_between_members_as_percent_of_their_mean_size": 21.0}}}]}